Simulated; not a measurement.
{"formula": "CsBr", "space_group": "Pm-3m", "property": "the gap in a hybrid made for molecules, with unscreened exchange at long range", "method": {"name": "a long-range corrected hybrid, starting from the crystal as relaxed in r²SCAN+rVV10", "program": "dft", "settings": {"hybrid": "LC-wPBE"}, "run_in": "LC-ωPBE", "as_run": ["The DFT code calculated the crystal as relaxed in r²SCAN+rVV10, with no atom moved, in LC-ωPBE, which has no exact exchange at short range and 100% at long range, on PBE."], "in_general": "CAM-B3LYP (Yanai et al., 2004) and LC-ωPBE (Vydrov and Scuseria, 2006) lack a crystal's screening. Spin–orbit coupling and zero-point motion are left out. Allowing for those, in our tests CAM-B3LYP's gaps were 1 to 3 eV too wide in semiconductors and main-group oxides, and LC-ωPBE's 4 to 5, reaching 5 and 7 with partly filled d shells. CAM-B3LYP was within about 1 eV in alkali halides and alkaline-earth fluorides. The DFT code gives the levels and the moments. Our own scripts find the band edges, taking levels between the k-mesh's points from a like hybrid of shorter range."}, "notes": ["The DFT code calculated the crystal as relaxed in r²SCAN+rVV10, with no atom moved, in LC-ωPBE, which has no exact exchange at short range and 100% at long range, on PBE."], "values": {"band_gap_by_LC-ωPBE_in_eV": 10.88}, "structure": {"cell": {"a": 4.261}, "sites": [["Cs", "1a", 0, 0, 0], ["Br", "1b", 0.5, 0.5, 0.5]], "relaxed_in": "r²SCAN+rVV10", "starting_structure": "a measured one from the Crystallography Open Database"}, "notes_on_the_results": {"notes": ["Band gap (LC-ωPBE): 10.88 eV, direct, at Γ. r²SCAN+rVV10's own gap is 5.29 eV, and direct."]}, "run_times": {"this_calculation": ["LC-ωPBE single point (2 atoms, 54 k-points): 6 s on 16 vCPUs (Intel Xeon).", "The DFT code, double-range-separated hybrid single point with band energies (2 atoms, 54 k-points, bands at 3 k-points): 12 s on 16 vCPUs (AMD EPYC).", "Together these used 4.8 vCPU-minutes."]}}